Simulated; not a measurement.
{"formula": "TaNi2Sb2", "space_group": "Pnma", "property": "optical response and colour of a metal", "method": {"name": "r²SCAN+rVV10", "program": "dft", "known_error": "In our tests on 21 metals, its reflectance near 633 nm missed the measured one by 4 percentage points in the median, but by 19 to 28 in copper, TiN and AuAl₂, and in an earlier test by 38 in VN."}, "notes": ["The spectrum is that of independent particles, without local fields or spin–orbit coupling. The free electrons' damping isn't calculated, but taken as 0.1 eV. The transitions between bands are smeared by 0.1 eV, and their lifetimes, which would smooth peaks and dips, are left out.", "A reflectance is a flat surface's at normal incidence, and the colour is that of its mirror reflection in daylight. They and ε are means over polarisations. The film is free-standing and has that mean ε, and the sunlight is AM1.5G. The sphere is far smaller than the wavelength, and a value for a range is a mean over photon energy. The dip is the lowest clear local minimum from 390 to 750 nm, and its place is only rough.", "Local fields would change ε most for light polarised perpendicular to its layers.", "The lowest plasmon is taken as the first energy at which ε₁ rises through zero with an ε₂ under 2, or under 5 if that zero is sharp. The strongest peak of energy loss can lie far higher. Over 8 eV ε₁ often grazes zero, so the plasmon can be many eV wide, and another zero could have counted. Its energy hasn't been tested against measurement."], "values": {"unscreened_plasma_energy_of_free_electrons_eV": 4.0, "least_unscreened_plasma_energy_over_polarisations_eV": 1.04, "polarisation_of_plasmon_and_onset": "along b", "lowest_plasmon_eV": 17.13, "interband_onset_eV": null, "reflectance_percent": {"450 nm": 51, "550 nm": 51, "633 nm": 45, "650 nm": 46}, "permittivity_at_633_nm": {"ε1": 12, "ε2": 16}, "dip_in_reflectance": {"wavelength_nm": 630, "reflectance_percent": 45}, "interband_ε2": {"0.5 eV": 28, "0.75 eV": 22, "1 eV": 14, "1.25 eV": 17, "1.5 eV": 17, "2 eV": 16, "3 eV": 22, "5 eV": 9.7}, "colour_CIELAB": {"L*": 76, "a*": -3, "b*": -1, "C*": 3}, "sunlight_absorbed_by_an_opaque_piece_percent": 48, "daylight_through_a_10_nm_film_percent": 21, "width_of_hyperbolic_range_eV": 0.14, "absorption_of_a_small_sphere_in_water_um2_per_um3": {"400 to 700 nm": 9.4, "700 to 1350 nm": 5.0}, "mean_interband_ε2_from_800_to_2500_nm": 19}, "structure": {"cell": {"a": 6.444, "b": 3.252, "c": 18.212}, "sites": [["Ta", "4c", 0.1076, 0.25, 0.2277], ["Ni", "4c", 0.0905, 0.25, 0.6864], ["Ni", "4c", 0.1954, 0.25, 0.8154], ["Sb", "4c", 0.1036, 0.25, 0.4002], ["Sb", "4c", 0.3908, 0.25, 0.5899]], "relaxed_in": "r²SCAN+rVV10", "starting_structure": "a guess, made by putting other elements into another crystal's structure, and relaxing or resizing it with learned potentials"}, "ground_state": {"method": "r²SCAN+rVV10", "program": "dft", "energy_above_hull_meV_per_atom": 92, "magnetic_order": "none"}, "notes_on_the_results": {"notes": ["The free electrons' plasma energy is 4.00 eV (2.9 along a, 6.2 along b and 1.0 along c). The plasmon is given for light polarised along b, where the crystal conducts best. That polarisation's ε₁ first rises through zero at 1.52 eV, but with an ε₂ of 16 that is too damped to count as a plasmon. The lowest zero that is sharp, or has little loss, is the plasmon at 17.13 eV.", "Up to 8 eV, the mean ε₂ of the transitions between bands has a local peak of 22 at 3.0 eV. For light polarised along b, the ε₂ of the transitions between bands is already over 1 at 0.3 eV, the lowest energy that is looked at, so no onset is given. A clear window, in which it stays under 1 just above the plasmon, is looked for only where the plasmon lies under 5 eV.", "At 633 nm, depending on the polarisation, it reflects 42% along a, 46% along b and 47% along c, a contrast of 5 points.", "Between 0.5 and 5 eV, a small sphere of it in water absorbs with its most prominent peak at 1.90 eV, where its cross-section for each volume is 7.6 μm² per μm³ and ε is 5.4 + 15i for the polarisation that absorbs most. By 5 eV that cross-section has risen further, to 56. The sphere's plasmon needs ε₁ near −3.5 and a small ε₂.", "From 0.94 eV to 1.08 eV the crystal is hyperbolic: ε₁ is negative for one polarisation and positive for another, and in both larger in size than ε₂. The loss matters least at 1.03 eV, where ε is 14 + 21i along a, −21 + 16i along b and 13 + 9.9i along c. Its lower end is set by the positive ε₁, and just beyond it ε is 12 + 12i along c. Its upper end is set by the negative ε₁, and just beyond it ε is −15 + 15i along b."]}, "run_times": {"this_property": ["r²SCAN+rVV10 single point with independent-particle optics (20 atoms, 168 k-points, 84-point k-mesh for the optics, 335 bands, k·p interpolation between the k-points): 2.9 min on 16 vCPUs (Intel Xeon)."]}}